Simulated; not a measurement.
{"formula": "InAl3P4", "space_group": "P-43m", "property": "a dopant's or impurity's charge states, levels and formation energy", "of": {"defect": "C on Al's site"}, "series": ["Guests on Al's site in InAl3P4 (P-43m)", "C on Al's site in different crystals"], "results": {"r²SCAN": {"method": {"name": "r²SCAN supercell at one k-point, searched from several starting structures in PBEsol, corrected for its size, and set against HSE06's band edges, with the energies of the states that are stable or nearly so from a larger supercell of 96 atoms", "program": "VASP 6.6.1 for the supercells and the alignment of the band edges, and our DFT code for the host's permittivities, gap in HSE06 and competing phases, with our own scripts for the search, the relaxations and the size correction", "known_error": "As it's run here, 16 levels of single donors were 0.12 eV from measured ones on average, or 39% of their mean depth. It gave no value for 4 more, which may be the harder ones. The tests of the method as it's run here weren't blind: the calculation, and our rules for which values count, were refined after results on those cases had been seen, though nothing was fitted to them. With earlier builds and no larger supercell, a blind test missed our pass mark on 20 donors, whose depths were 0.15 eV from measured ones on average (75% of the mean depth). Formation energies were checked only for 8 interstitial 3d metals in Si, and were 0.43 eV (16%) from measured ones on average, and mostly too low.", "formation_energies": "They are VASP's, all lowered by 0.01 eV, which is our DFT code's difference from it on single points at a charge of +1, each with its own elements. That is because VASP's PAW files here are lighter."}, "values": {"host_band_gap_in_HSE06_eV": 2.4, "stable_charges": [1, 0, -1], "transition_levels": [{"charges": "+1/0", "above_valence_band_eV": 1.48, "below_conduction_band_eV": 0.93}, {"charges": "0/-1", "above_valence_band_eV": 1.83, "below_conduction_band_eV": 0.57}], "formation_energy_with_fermi_level_at_valence_band_top_eV": {"+1": 2.65, "0": 4.12, "-1": 5.95, "-2": 8.75, "-3": 11.6}, "formation_energy_with_fermi_level_in_mid_gap_eV": 3.85, "growth_for_these_energies": {"favours_the_defect": "most", "chemical_potentials_from_elements_at_0_K_eV": {"C": 0.0, "Al": -1.49}, "in_equilibrium_with": ["the phases into which the crystal would decompose, in its place", "elemental C", "elemental P", "solid AlP from the Materials Project"]}, "unpaired_electrons": {"+1": 0, "0": 1, "-1": 0}, "capture_of_a_carrier": {"charge_before": 0, "captures": "hole", "zero_phonon_line_eV": 1.48, "relaxation_energy_eV": 0.74, "mean_phonon_energy_meV": 19, "huang_rhys_factor": 39.6, "classical_barrier_to_nonradiative_capture_eV": 0.18, "emission_peak_if_radiative_eV": 0.73, "emission_width_at_300_K_eV": 0.47}}, "bader_charges": {"method": "Bader's partition of r²SCAN's density in our DFT code, on VASP's structures and spins, in units of e. They are usually much smaller than formal charges.", "by_the_cell's_charge": {"+1": {"guest": -1.04, "atom_that_it_replaces": 2.2, "nearest_neighbours": [{"element": "P", "count": 4, "mean_charge": -0.89, "in_the_perfect_crystal": -1.89}]}, "0": {"guest": -1.45, "atom_that_it_replaces": 2.2, "nearest_neighbours": [{"element": "P", "count": 3, "mean_charge": -0.71, "in_the_perfect_crystal": -1.89}]}, "−1": {"guest": -1.7, "atom_that_it_replaces": 2.2, "nearest_neighbours": [{"element": "P", "count": 3, "mean_charge": -0.71, "in_the_perfect_crystal": -1.89}]}}}, "second_code": {"method": "Our DFT code repeated the stable states in r²SCAN as single points on VASP's structures and spins, with its own PAW files and its own energies of the elements. It then searched each for a lower electronic state, with the spin free and the atoms held. The structures, the band edges, any change in a larger supercell and any hydrogen-like estimate are taken from the first calculation, so those aren't checked.", "levels_above_valence_band": {"(+1/0)": {"VASP_eV": 1.48, "dft_eV": 1.5, "difference_as_percent_of_the_gap": 1.2}, "(0/−1)": {"VASP_eV": 1.83, "dft_eV": 1.83, "difference_as_percent_of_the_gap": 0.0}}, "formation_energy_from_the_elements_in_mid_gap": {"VASP_eV": 5.35, "dft_eV": 5.34, "difference_as_percent": -0.2}, "search_by_charge": {"+1": "It found no state more than 0.05 eV lower.", "0": "It found no state more than 0.05 eV lower.", "−1": "It found no state more than 0.05 eV lower."}}, "g0w0": {"method": "Our DFT code ran G₀W₀ from r²SCAN, without spin–orbit coupling, on the host's own cell, with a k-mesh of 3×3×3, and on the defect's closed shells, with the supercell's 48 sites and one k-point. A closed shell's quasiparticle gives the level with the atoms held, and our own code corrects that for the cell's size, taking its charge as a point. VASP's energy of the relaxation that follows is added where an electron leaves, and subtracted where one arrives. A level that takes several electrons at once is the mean of its steps. These levels weren't converged in the cell's size or checked against measurements, and a d or f level can depend strongly on the functional from which G₀W₀ starts.", "host's_gap_eV": 2.68, "levels": {"(+1/0)": {"r²SCAN's_level_as_percent_of_HSE06's_gap": 61, "G₀W₀'s_level_above_its_valence_band_eV": 1.7, "as_percent_of_its_gap": 63, "steps": [{"from_charge": 1, "to_charge": 0, "G₀W₀'s_level_with_the_atoms_held_eV": 2.15, "r²SCAN's_relaxation_energy_eV": 0.37, "change_in_a_larger_supercell_eV": -0.09}]}, "(0/−1)": {"r²SCAN's_level_as_percent_of_HSE06's_gap": 76, "G₀W₀'s_level_above_its_valence_band_eV": 1.93, "as_percent_of_its_gap": 72, "steps": [{"from_charge": -1, "to_charge": 0, "G₀W₀'s_level_with_the_atoms_held_eV": 1.65, "r²SCAN's_relaxation_energy_eV": 0.26, "change_in_a_larger_supercell_eV": 0.02}]}}}}, "HSE06": {"method": {"name": "HSE06 supercell at one k-point, with the atoms relaxed from where r²SCAN left them after a search in PBEsol, and corrected for its size, with r²SCAN's changes of energy in a larger supercell of 96 atoms", "program": "Our DFT code, after the semilocal runs in VASP 6.6.1, with our own scripts for the search, the relaxations and the size correction", "known_error": "As it's run here, 19 levels of single donors were 0.10 eV from measured ones on average, or 32% of their mean depth. It gave no value for 1 more, which may be the harder ones. The tests of the method as it's run here weren't blind: the calculation, and our rules for which values count, were refined after results on those cases had been seen, though nothing was fitted to them. With an earlier build of VASP, no larger supercell and the atoms held, a blind test missed our pass mark on 20 donors, whose depths were 0.13 eV from measured ones on average (59% of the mean depth)."}, "values": {"host_band_gap_eV": 2.4, "stable_charges": [1, 0, -1], "transition_levels": [{"charges": "+1/0", "above_valence_band_eV": 1.6, "below_conduction_band_eV": 0.8}, {"charges": "0/-1", "above_valence_band_eV": 1.77, "below_conduction_band_eV": 0.63}], "capture_of_a_carrier": {"charge_before": 0, "captures": "hole", "zero_phonon_line_eV": 1.6, "relaxation_energy_eV": 0.97, "mean_phonon_energy_meV": 19, "huang_rhys_factor": 51.4, "classical_barrier_to_nonradiative_capture_eV": 0.1, "emission_peak_if_radiative_eV": 0.63, "emission_width_at_300_K_eV": 0.54}}}, "DD-RSH-CAM": {"method": {"name": "DD-RSH-CAM supercell at one k-point, with the atoms relaxed from where r²SCAN left them after a search in PBEsol, and corrected for its size, with r²SCAN's changes of energy in a larger supercell of 96 atoms", "program": "Our DFT code, after the semilocal runs in VASP 6.6.1, with our own scripts for the search, the relaxations and the size correction", "known_error": "As it's run here, 20 levels of single donors were 0.15 eV from measured ones on average, or 50% of their mean depth, and mostly too deep. The tests of the method as it's run here weren't blind: the calculation, and our rules for which values count, were refined after results on those cases had been seen, though nothing was fitted to them. With an earlier build of VASP, no larger supercell and the atoms held, a blind test missed our pass mark on 17 donors, whose depths were 0.19 eV from measured ones on average (79% of the mean depth)."}, "values": {"host_band_gap_eV": 2.55, "stable_charges": [1, 0, -1], "transition_levels": [{"charges": "+1/0", "above_valence_band_eV": 1.66, "below_conduction_band_eV": 0.89}, {"charges": "0/-1", "above_valence_band_eV": 1.9, "below_conduction_band_eV": 0.65}], "capture_of_a_carrier": {"charge_before": 0, "captures": "hole", "zero_phonon_line_eV": 1.66, "relaxation_energy_eV": 0.94, "mean_phonon_energy_meV": 19, "huang_rhys_factor": 50.6, "classical_barrier_to_nonradiative_capture_eV": 0.14, "emission_peak_if_radiative_eV": 0.72, "emission_width_at_300_K_eV": 0.53}}}}, "agreement": "The functionals r²SCAN, HSE06 and DD-RSH-CAM agree that this defect can turn positive (a donor level) or negative (an acceptor level), and that it is stable at a charge of +1, 0 and −1. A level counts here however deep it is, and needn't dope the crystal. Of the levels that can be compared, (+1/0) differs most: r²SCAN, HSE06 and DD-RSH-CAM put it 62%, 67% and 65% of the way up their gaps, and differ by 5% of the gap. These results aren't independent: the hybrids start from r²SCAN's structures and spins, or from each other's, and try no other charge, and r²SCAN takes HSE06's band edges.", "formation_energy_from_the_elements_in_mid_gap": {"about": "The guest comes from its element at 0 K, and any atom that it replaces returns to its own, so no compound limits their chemical potentials. The Fermi level is in the middle of HSE06's gap, and each method has its own lowest charge there. The elements have r²SCAN's structures and magnetic orders in each method, but for weak moments and moves worth under 0.05 eV, and any change that r²SCAN found in a larger supercell is added in each. Unless it's noted otherwise, the r²SCAN and rev-vdW-DF2 values are VASP's, shifted by our DFT code's difference from it on single points in r²SCAN. The HSE06 value comes from the same code and supercells as its levels, with no dispersion forces. The rev-vdW-DF2 value comes from single points in VASP on r²SCAN's structures and spins, at each charge within 0.5 eV of the lowest in r²SCAN. HSE06's and rev-vdW-DF2's formation energies haven't been checked against measurements.", "r²SCAN": {"program": "VASP, shifted towards our DFT code", "charge": 1, "energy_eV": 5.34}, "HSE06": {"program": "our DFT code", "charge": 1, "energy_eV": 5.38, "by_charge_with_fermi_level_at_valence_band_top_eV": {"+1": 4.17, "0": 5.77, "−1": 7.54}}, "rev-vdW-DF2": {"program": "VASP, shifted towards our DFT code", "charge": 1, "energy_eV": 4.8}, "agreement": {"on_the_sign": "they agree", "spread_eV": 0.58, "spread_as_percent_of_the_mean_size": 11}}, "explaining_quantities": {"about": "These are for the first supercell, and the charges that came out stable, except those whose energy is only an estimate. Each functional relaxes from the last one's structure, and stops once it's predicted to gain under 8 meV more (16 in r²SCAN, after its first step), so distances may be a few hundredths of an Å off its own minimum, or still the last one's. One k-point can split bonds that should be equal, by as much as 6% for a soft centre in a narrow gap, and so a splitting of that size doesn't show a real distortion. A guest's move off its site may be false too. Orbitals are Kohn–Sham ones at the supercell's one k-point, which misses the band edges, and count from that functional's own valence-band top with no correction for the cell's charge, so they aren't transition levels. The nearest atoms needn't all be bonded.", "host_band_edges_on_r²SCAN's_structure_with_the_mean_potentials_aligned": {"r²SCAN": {"valence_band_top_eV": 0.0, "conduction_band_bottom_eV": 2.06}, "HSE06": {"valence_band_top_eV": -0.28, "conduction_band_bottom_eV": 2.12}}, "host_static_permittivity_in_r²SCAN_principal_values": [10.2, 10.2, 10.2], "r²SCAN": {"moments_and_shares": "within VASP's atomic spheres", "nearest_atoms_of_the_replaced_atom_Å": {"P": [2.38, 2.38, 2.38, 2.38]}, "by_charge": {"+1": {"nearest_atoms_Å": {"P": [1.98, 1.99, 1.99, 1.99]}, "guest_off_its_site_Å": 0.02, "largest_move_of_a_host_atom_Å": 0.41, "the_cell's_moment_μB": 0, "highest_filled_orbital": {"eV": -0.36, "percent_on_the_guest": 0}, "lowest_empty_orbital": {"eV": 1.71, "percent_on_the_guest": 27}}, "0": {"nearest_atoms_Å": {"P": [1.87, 1.87, 1.89, 2.85]}, "guest_off_its_site_Å": 0.54, "largest_move_of_a_host_atom_Å": 0.44, "the_cell's_moment_μB": 1, "moment_on_the_guest_μB": 0.33, "highest_filled_orbital": {"eV": 0.8, "percent_on_the_guest": 37}, "lowest_empty_orbital": {"eV": 1.81, "percent_on_the_guest": 42}}, "-1": {"nearest_atoms_Å": {"P": [1.84, 1.84, 1.86, 3.24]}, "guest_off_its_site_Å": 0.87, "largest_move_of_a_host_atom_Å": 0.48, "the_cell's_moment_μB": 0, "highest_filled_orbital": {"eV": 1.15, "percent_on_the_guest": 47}, "lowest_empty_orbital": {"eV": 2.28, "percent_on_the_guest": 17}}}}, "HSE06": {"moments_and_shares": "Hirshfeld's and Voronoi's, in our DFT code", "nearest_atoms_of_the_replaced_atom_Å": {"P": [2.38, 2.38, 2.38, 2.38]}, "by_charge": {"+1": {"nearest_atoms_Å": {"P": [1.98, 1.99, 1.99, 1.99]}, "guest_off_its_site_Å": 0.02, "largest_move_of_a_host_atom_Å": 0.41, "the_cell's_moment_μB": 0, "highest_filled_orbital": {"eV": -0.39, "percent_on_the_guest": 0}, "lowest_empty_orbital": {"eV": 2.23, "percent_on_the_guest": 11}}, "0": {"nearest_atoms_Å": {"P": [1.87, 1.87, 1.89, 2.86]}, "guest_off_its_site_Å": 0.56, "largest_move_of_a_host_atom_Å": 0.44, "the_cell's_moment_μB": 1, "moment_on_the_guest_μB": 0.44, "highest_filled_orbital": {"eV": 0.74, "percent_on_the_guest": 27}, "lowest_empty_orbital": {"eV": 2.17, "percent_on_the_guest": 30}}, "-1": {"nearest_atoms_Å": {"P": [1.83, 1.84, 1.85, 3.23]}, "guest_off_its_site_Å": 0.86, "largest_move_of_a_host_atom_Å": 0.48, "the_cell's_moment_μB": 0, "highest_filled_orbital": {"eV": 1.14, "percent_on_the_guest": 35}, "lowest_empty_orbital": {"eV": 2.72, "percent_on_the_guest": 5}}}}, "DD-RSH-CAM": {"moments_and_shares": "Hirshfeld's and Voronoi's, in our DFT code", "nearest_atoms_of_the_replaced_atom_Å": {"P": [2.38, 2.38, 2.38, 2.38]}, "by_charge": {"+1": {"nearest_atoms_Å": {"P": [1.98, 1.98, 1.98, 1.99]}, "guest_off_its_site_Å": 0.02, "largest_move_of_a_host_atom_Å": 0.41, "the_cell's_moment_μB": 0, "highest_filled_orbital": {"eV": -0.38, "percent_on_the_guest": 0}, "lowest_empty_orbital": {"eV": 2.35, "percent_on_the_guest": 10}}, "0": {"nearest_atoms_Å": {"P": [1.87, 1.87, 1.89, 2.86]}, "guest_off_its_site_Å": 0.56, "largest_move_of_a_host_atom_Å": 0.44, "the_cell's_moment_μB": 1, "moment_on_the_guest_μB": 0.45, "highest_filled_orbital": {"eV": 0.7, "percent_on_the_guest": 25}, "lowest_empty_orbital": {"eV": 2.41, "percent_on_the_guest": 28}}, "-1": {"nearest_atoms_Å": {"P": [1.83, 1.83, 1.85, 3.22]}, "guest_off_its_site_Å": 0.87, "largest_move_of_a_host_atom_Å": 0.48, "the_cell's_moment_μB": 0, "highest_filled_orbital": {"eV": 1.13, "percent_on_the_guest": 34}, "lowest_empty_orbital": {"eV": 2.86, "percent_on_the_guest": 5}}}}}, "structure": {"host": {"relaxed_in": "r²SCAN", "relaxed_by": "our DFT code", "cell": {"a": 5.579}, "sites": [["In", "1a", 0, 0, 0], ["Al", "3c", 0, 0.5, 0.5], ["P", "4e", 0.261, 0.261, 0.261]], "starting_structure": "an ordered model of a disordered alloy, made by putting other elements into a structure from the Materials Project or the Crystallography Open Database and relaxing it with the learned potential PET-OMat"}, "defect_in_r²SCAN": {"supercell_vectors_Å": [[-5.579, -5.579, 5.579], [-5.579, 5.579, 5.579], [-5.579, 0.0, -11.159]], "the_16_nearest_atoms_from_the_guest_by_charge_Å": {"+1": [["P", -1.2, -1.11, 1.12], ["P", 1.21, 1.12, 1.11], ["P", -1.2, 1.12, -1.12], ["P", 1.21, -1.12, -1.12], ["Al", -2.7, -2.73, -0.06], ["Al", -2.71, 2.72, 0.06], ["Al", 2.71, -2.73, 0.06], ["Al", 2.72, 2.72, -0.06], ["Al", -2.71, -0.06, -2.73], ["Al", 2.72, -0.06, 2.73], ["In", -0.03, 2.71, 2.74], ["Al", -2.71, 0.06, 2.75], ["In", 0.04, 2.71, -2.75], ["In", 0.02, -2.74, 2.73], ["Al", 2.72, 0.06, -2.75], ["In", -0.01, -2.74, -2.73]], "0": [["P", -0.96, 0.9, -1.33], ["P", -0.94, -1.34, 0.9], ["P", 1.45, 0.86, 0.86], ["P", 1.8, -1.55, -1.57], ["Al", -2.41, -0.25, 2.5], ["Al", -2.43, 2.49, -0.23], ["In", 0.32, 2.47, 2.49], ["Al", -2.37, -0.34, -2.97], ["Al", -2.37, -3.0, -0.32], ["In", 0.38, 2.39, -2.99], ["Al", 3.01, 2.41, -0.35], ["In", 0.36, -3.0, 2.42], ["Al", 3.0, -0.35, 2.42], ["P", -3.79, 1.04, 1.07], ["P", -1.09, 3.97, 1.04], ["P", -1.09, 1.03, 4.0]], "-1": [["P", 0.79, 1.48, 0.74], ["P", 0.8, -0.74, -1.48], ["P", -1.6, -0.66, 0.68], ["P", -2.03, 1.82, -1.76], ["Al", 2.24, -2.31, -0.44], ["Al", 2.24, 0.44, 2.32], ["In", -0.55, -2.31, 2.3], ["P", 3.61, -0.87, 0.88], ["Al", 2.14, 3.16, -0.51], ["In", -0.57, 3.16, 2.17], ["Al", 2.16, 0.5, -3.19], ["In", -0.52, -2.19, -3.17], ["Al", -3.18, -2.18, -0.51], ["Al", -3.21, 0.52, 2.2], ["P", 0.91, -0.88, 3.79], ["P", 0.93, -3.79, 0.87]]}}}, "notes": {"on all the methods": ["Charges from +1 to −3 were calculated, in a supercell of 48 atoms whose images lie 9.7 Å apart. There, at one mean-value k-point, away from Γ, VASP relaxed 66 defect structures with PBEsol, and then, with r²SCAN, the best at each charge that the defect held. A relaxation stops, often at its first step in the second functional, once it is predicted to gain under 4 meV more in the first or 8 meV in the second (16 after its first step), and that gain is counted. One that runs out of steps may have up to 50 meV left. The size correction (after Kumagai and Oba) uses a static permittivity of 10.2. Of the structures in PBEsol, 40 began from random distortions, at charges of +1, 0, −1 and −2. Where PBEsol left other forms near the best there, the lowest few were relaxed in r²SCAN too. Last, four in PBEsol began from the best structure of a nearby charge. That stage, with its finds carried to nearby charges, lowered the first supercell's own state by 0.17 eV at 0.", "Only the nearest neighbours are listed, so longer bonds may be left out.", "Every value leaves out spin–orbit coupling, which in r²SCAN narrows the host's gap by 0.04 eV (2%).", "The host was relaxed with its symmetry kept. On a coarser k-mesh that both codes took, VASP's gap with the supercell's PAW files differs from our DFT code's in HSE06 by +0.001 eV (+0.1%), and in DD-RSH-CAM by +0.004 eV (+0.1%).", "DD-RSH-CAM's share of exact exchange comes from the electronic permittivity in r²SCAN, and wasn't made self-consistent. Fitted to the screening in the random-phase approximation on r²SCAN's bands, its inverse range is 1.23 Å⁻¹.", "The search can still miss a lower structure. In 91 settled defects of a random sample, twelve further random starting structures at each charge that they held lowered the least energy at some Fermi level by over 0.1 eV in 11, in r²SCAN's first supercell. The median of those falls was 0.4 eV (17% of the gap), and the largest 1.9 eV. Counting unstable charges too, 27 of 424 states fell by over 0.1 eV. This record's values include no such further random structures.", "At a charge of 0, the stage with random starts replaced the search's earlier state, for a gain of under 0.5 eV. That earlier state didn't go on to any larger supercell or hybrid, where it could be the lower. ", "To scale any error here, 0.1 eV is 4.2% of this crystal's gap in HSE06. The tests and other runs of ours that the methods' notes cite mostly used earlier builds of the programs."], "on r²SCAN": ["Aligned by the mean electrostatic potential, HSE06's valence-band top lies 0.28 eV below r²SCAN's, and its conduction-band bottom 0.06 eV above r²SCAN's, whose gap is 2.06 eV with the supercell's settings. Unless it is said below, a deep level stays put while those edges move, so its depth changes by that edge's shift.", "With r²SCAN, VASP also relaxed the states that are stable or nearly so in a larger supercell, of 96 atoms whose images lie 13.7 Å apart, and corrected them likewise. That changed their energies by +0.07 eV at +1, −0.02 eV at 0 and 0.00 eV at −1. The results include those changes, while the structures and the relaxation that follows a capture are the first cell's. Any other charge takes the change of the nearest one that was repeated. Counting from the valence-band top, the first cell alone gave (+1/0) at 1.56 eV; (0/−1) at 1.81 eV.", "At a charge of +1, it has 4 P at 1.99 Å, where Al had 4 P at 2.38 Å. At a charge of 0, with one unpaired electron and 59% of the atoms' spin on one C, it has 3 P at 1.87 Å, where Al had 4 P at 2.38 Å (of which 1 P is now 2.85 Å away), and lies 0.5 Å off the site. At a charge of −1, it has 3 P at 1.84 Å, where Al had 4 P at 2.38 Å (of which 1 P is now 3.24 Å away), and lies 0.9 Å off the site.", "These energies put the crystal 12 meV per atom above its competing phases of other formulas, which is within the functional's error, so it is taken as level with them, which narrows the chemical potentials' range or fixes them.", "At a charge of 0 the defect can capture a hole from the valence-band top, which frees 1.48 eV. The atoms then move, by 3.7 amu^½ Å in mass-weighted distance, and give 0.74 eV to phonons, so the emission peaks at 0.73 eV. Of that relaxation, 0.03 eV is the correction for the cell's size, mostly for the ions' polarisation beyond it. The motion and its forces are only those within the cell. By the forces that set off that motion, the phonons' mean energy is 19 meV, and so the Huang–Rhys factor is 40. That makes the band 0.28 eV wide at half its height in the cold, and 0.47 eV at 300 K. The two states' parabolas cross 0.18 eV up, which is the classical barrier to capture without light. Any error in HSE06's gap passes into these energies. Stiff modes rule the phonons' mean energy, so the Huang–Rhys factor is a lower bound. In our tests of an earlier version of this method in GaN, emission peaks were 0.15 to 0.9 eV too low, or 4 to 26% of its gap.", "The size correction reaches 1.7 eV in the first supercell, so the energy at a charge of −3 is less sure. HSE06 often makes so wide a gap too narrow, by a few tenths of an eV or, in the widest, by over 2 eV, so levels may lie further from one edge or both than is given, and one just inside the true gap may be missed. The edges' error also passes into the formation energies of charged states, and of those with a shallow or localised carrier.", "The chemical potentials rest on energies at 0 K in r²SCAN, by our DFT code, of the elements, the host and any competing phases, each relaxed within its symmetry and searched for lower magnetic states in small cells. Those phases were picked from lists of known and predicted crystals by earlier calculations and learned potentials' estimates, so one may have been missed. Unmeasured cells that seem to be only the host with a little of the guest weren't counted."], "on HSE06": ["Our DFT code then relaxed the perfect cell and five of the defect's structures in HSE06, on the same lattice. The perfect cell's atoms moved by up to 0.01 Å, which gained 0.00 eV, and the defect's structures were given the same moves beforehand. The valence-band top and the gap of 2.40 eV are HSE06's by our DFT code for the crystal's own cell, whose atoms were relaxed likewise, but on a k-mesh and with its symmetry kept. That hardly changed the gap.", "At each structure's end our DFT code searched for a lower electronic state, with the net spin free. The atoms were held in that search, so it can miss a state that is lower only once they have moved. For the states that count it found none more than 0.03 eV lower.", "With r²SCAN, VASP also relaxed the states that are stable or nearly so in a larger supercell, of 96 atoms whose images lie 13.7 Å apart, and corrected them likewise. That changed their energies by +0.07 eV at +1, −0.02 eV at 0 and 0.00 eV at −1. HSE06 wasn't run in that cell, and its energies at those charges are given the same changes. Any other charge takes the change of the nearest one that was repeated.", "As the Fermi level rises through the gap, the defect's charge goes from +1 to 0, then −1. (+1/0) lies 1.60 eV above the valence-band top and 0.80 eV below the conduction-band bottom. (0/−1) lies 1.77 eV above the valence-band top and 0.63 eV below the conduction-band bottom.", "Counting from the valence-band top, the study from r²SCAN's energies, in the same gap, has (+1/0) at 1.48 eV; (0/−1) at 1.83 eV.", "At a charge of +1, it has 4 P at 1.99 Å, where Al had 4 P at 2.38 Å. At a charge of 0, with one unpaired electron and 44% of the atoms' spin on one C, it has 3 P at 1.88 Å, where Al had 4 P at 2.38 Å (of which 1 P is now 2.86 Å away), and lies 0.6 Å off the site. At a charge of −1, it has 3 P at 1.84 Å, where Al had 4 P at 2.38 Å (of which 1 P is now 3.23 Å away), and lies 0.9 Å off the site.", "The defect's own relaxation in HSE06 gained 0.01 eV at +1, 0.01 eV at 0, 0.01 eV at −1, 0.01 eV at −2 and 0.01 eV at −3.", "At a charge of 0 the defect can capture a hole from the valence-band top, which frees 1.60 eV. The atoms then move, by 4.0 amu^½ Å in mass-weighted distance, and give 0.97 eV to phonons, so the emission peaks at 0.63 eV. Of that relaxation, 0.03 eV is the correction for the cell's size, mostly for the ions' polarisation beyond it. The motion and its forces are only those within the cell. By the forces that set off that motion, the phonons' mean energy is 19 meV, and so the Huang–Rhys factor is 51. That makes the band 0.32 eV wide at half its height in the cold, and 0.54 eV at 300 K. The two states' parabolas cross 0.10 eV up, which is the classical barrier to capture without light. Any error in HSE06's gap passes into these energies. Stiff modes rule the phonons' mean energy, so the Huang–Rhys factor is a lower bound. This hybrid's light, as it's calculated here, wasn't checked against measurement.", "The charge 0 is stable by only 0.08 eV, which is within this method's error, so it may not be stable at all. HSE06 often makes so wide a gap too narrow, by a few tenths of an eV or, in the widest, by over 2 eV, so levels may lie further from one edge or both than is given, and one just inside the true gap may be missed."], "on DD-RSH-CAM": ["Our DFT code then relaxed the perfect cell and five of the defect's structures in DD-RSH-CAM, on the same lattice. The perfect cell's atoms hardly moved. The valence-band top and the gap of 2.55 eV are DD-RSH-CAM's by our DFT code for the crystal's own cell, whose atoms were relaxed likewise, but on a k-mesh and with its symmetry kept. That hardly changed the gap. DD-RSH-CAM's share of exact exchange falls from 100% at short range to 13% at long range, which is the inverse of the crystal's electronic permittivity, and is half way between at 0.4 Å.", "At each structure's end our DFT code searched for a lower electronic state, with the net spin free. The atoms were held in that search, so it can miss a state that is lower only once they have moved. For the states that count it found none more than 0.03 eV lower.", "With r²SCAN, VASP also relaxed the states that are stable or nearly so in a larger supercell, of 96 atoms whose images lie 13.7 Å apart, and corrected them likewise. That changed their energies by +0.07 eV at +1, −0.02 eV at 0 and 0.00 eV at −1. DD-RSH-CAM wasn't run in that cell, and its energies at those charges are given the same changes. Any other charge takes the change of the nearest one that was repeated.", "As the Fermi level rises through the gap, the defect's charge goes from +1 to 0, then −1. (+1/0) lies 1.66 eV above the valence-band top and 0.89 eV below the conduction-band bottom. (0/−1) lies 1.90 eV above the valence-band top and 0.65 eV below the conduction-band bottom.", "Counting from the valence-band top, the study from r²SCAN's energies, in HSE06's gap of 2.4 eV, has (+1/0) at 1.48 eV; (0/−1) at 1.83 eV. That puts (+1/0) 0.93 eV and (0/−1) 0.57 eV below HSE06's conduction-band bottom.", "At a charge of +1, it has 4 P at 1.98 Å, where Al had 4 P at 2.38 Å. At a charge of 0, with one unpaired electron and 45% of the atoms' spin on one C, it has 3 P at 1.87 Å, where Al had 4 P at 2.38 Å (of which 1 P is now 2.86 Å away), and lies 0.6 Å off the site. At a charge of −1, it has 3 P at 1.84 Å, where Al had 4 P at 2.38 Å (of which 1 P is now 3.22 Å away), and lies 0.9 Å off the site.", "At a charge of −3 it can rearrange, but the best such structure that was found misses being stable by 0.61 eV where it comes nearest: it has 3 P at 1.80 Å, where Al had 4 P at 2.38 Å (of which 1 P is now 3.27 Å away), and lies 1.0 Å off the site, and one P atom has moved 1.0 Å towards the defect's site.", "The defect's own relaxation in DD-RSH-CAM gained 0.01 eV at +1, 0.01 eV at 0, 0.01 eV at −1, 0.01 eV at −2 and 0.01 eV at −3.", "At a charge of 0 the defect can capture a hole from the valence-band top, which frees 1.66 eV. The atoms then move, by 4.0 amu^½ Å in mass-weighted distance, and give 0.94 eV to phonons, so the emission peaks at 0.72 eV. Of that relaxation, 0.03 eV is the correction for the cell's size, mostly for the ions' polarisation beyond it. The motion and its forces are only those within the cell. By the forces that set off that motion, the phonons' mean energy is 19 meV, and so the Huang–Rhys factor is 51. That makes the band 0.31 eV wide at half its height in the cold, and 0.53 eV at 300 K. The two states' parabolas cross 0.14 eV up, which is the classical barrier to capture without light. Any error in DD-RSH-CAM's gap passes into these energies. Stiff modes rule the phonons' mean energy, so the Huang–Rhys factor is a lower bound. This hybrid's light, as it's calculated here, wasn't checked against measurement."]}, "run_times": ["HSE06 single point, with a search for lower states, in our DFT code, 2 runs (48 atoms): 52 to 119 s each on 8 vCPUs (Intel Xeon).", "HSE06 relaxation, with a search for lower states, in our DFT code, 6 runs (48 atoms): 133 to 397 s each on 8 vCPUs (AMD EPYC, Intel Xeon).", "HSE06 band edges of the host in our DFT code, 2 runs (8 atoms): 9 to 11 s each on 16 vCPUs (AMD EPYC).", "HSE06 relaxation of the host's own cell in our DFT code (8 atoms): 13 s on 8 vCPUs (AMD EPYC).", "DD-RSH-CAM single point, with a search for lower states, in our DFT code, 2 runs (48 atoms): 73 to 401 s each on 8 vCPUs (Intel Xeon).", "DD-RSH-CAM relaxation, with a search for lower states, in our DFT code, 6 runs (48 atoms): 139 to 495 s each on 8 vCPUs (AMD EPYC, Intel Xeon).", "DD-RSH-CAM band edges of the host in our DFT code, 2 runs (8 atoms): 11 to 13 s each on 16 vCPUs (AMD EPYC).", "DD-RSH-CAM relaxation of the host's own cell in our DFT code (8 atoms): 36 s on 8 vCPUs (Intel Xeon).", "HSE06 single point of a reference in our DFT code, 2 runs (1 to 4 atoms): 7 to 16 s each on 8 vCPUs (AMD EPYC).", "r²SCAN single point, with a search for lower states, in our DFT code, 4 runs (48 atoms): 23 to 48 s each on 8 vCPUs (AMD EPYC, Intel Xeon).", "r²SCAN single point of a reference in our DFT code, 2 runs (1 to 4 atoms): 2 to 4 s each on 8 vCPUs (AMD EPYC).", "G₀W₀ of the host in our DFT code (8 atoms): 17 s on 16 vCPUs (AMD EPYC).", "G₀W₀ of a doped supercell in our DFT code, 2 runs (48 atoms): 33 to 43 s each on 16 vCPUs (AMD EPYC, Intel Xeon)."]}